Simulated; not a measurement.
{"formula": "Y2(SO4)3", "space_group": "R-3c", "property": "large polarons", "method": {"name": "r²SCAN, by Fröhlich's model and Feynman's solution of it, from the band masses, the Born charges and the vibrations at Γ", "program": "dft", "known_error": "In our tests on six simple semiconductors and halides, the electrons' coupling lay within 20% of the value that follows from measurements in five (listed by Devreese, arXiv:cond-mat/0004497) and was half of it in CuCl (whose measured phonon we took from memory), and holes, edges of d or f bands and compounds of Pb, Bi or Po weren't tested."}, "notes": ["Masses are in electron masses, at the polar phonons' energy from each band edge, and α is the Fröhlich coupling. The model leaves out short-range forces, which can trap a carrier whatever its α.", "Here k is in the reciprocal vectors of the cell that is given.", "The remaining notes are on the crystal's structure and ground state.", "The gap in r²SCAN is typically 20 to 30% too narrow, by our tests."], "caution": "Some of these results are doubtful; see the notes after them.", "structure": {"cell": {"a": 9.215, "c": 23.733}, "sites": [["Y", "12c", 0, 0, 0.1433], ["S", "18e", 0.2844, 0, 0.25], ["O", "36f", 0.0278, 0.207, 0.2], ["O", "36f", 0.0308, 0.2158, 0.908]], "relaxed_in": "r²SCAN", "starting_structure": "a calculated one from the Materials Cloud three-dimensional crystals database, as copied in the data set Massive Atomic Diversity"}, "values": {"electron_frohlich_coupling": null, "electron_polaron_binding_meV": null, "electron_polaron_mass_m_e": null, "hole_frohlich_coupling": 11.4, "hole_polaron_binding_meV": null, "hole_polaron_mass_m_e": null, "mean_longitudinal_polar_phonon_meV": 63}, "ground_state": {"method": "r²SCAN", "program": "dft", "energy_above_hull_meV_per_atom": 0, "magnetic_order": "none"}, "notes_on_the_results": {"notes": ["ε∞ is 2.32 and ε₀ is 5.83, and 1/ε∞ − 1/ε₀, as a mean over directions, is 0.259. The longitudinal polar modes that screen most lie between 42 and 157 meV. One mean stands for them only roughly.", "Electrons, at a point near k = (0.22, 0.22, 0): the conductivity mass is 6.9, and α uses ⟨√m⟩² = 8.6. Summed over the polar modes, α is 11.83, and with a mean phonon of 63 meV the length √(ħ/2mω) is 2.7 Å. The polaron is bound by 1120 meV, and its mass is 2300. With the band's anisotropy, the coupling adds to the polaron's mass, to first order, as α = 13.91 would in a round band. By direction and band, the masses run from about 3.5 to 22 or more, so one mass stands for them only roughly. The polaron's binding and mass are unsure, since so strongly coupled a carrier may well trap itself and hop, which a large polaron's model doesn't describe. The conductivity mass and the polaron's mass are unsure, since they depend on how the band is interpolated and averaged between the calculated directions. None of these numbers for the electrons counts as a value, since in some directions their band turns back short of the energy at which its mass is fitted, so that the fitted masses jump from one direction to the next, and since in r²SCAN another valley, or a flat stretch of the band, lies within 0.05 eV of their edge, and the model leaves that out.", "Holes, at Γ: the conductivity mass is 9.3, and α uses ⟨√m⟩² = 7.9. Summed over the polar modes, α is 11.38, and with a mean phonon of 63 meV the length √(ħ/2mω) is 2.8 Å. The polaron is bound by 1050 meV, and its mass is 2000. The polaron's binding and mass count as no value, since so strongly coupled a carrier may well trap itself and hop, which a large polaron's model doesn't describe. Many carriers would lie further from the edge than the band was followed, so the conductivity mass and the polaron's mass are rough.", "Each band within 0.12 eV of an edge is calculated out to 0.4 Å⁻¹ from it, and interpolated smoothly between the calculated directions. The conductivity mass is from the carriers' mean squared speed in those bands, by Boltzmann's weights. Their kT is set to two fifths of the phonons' energy, so that a parabolic band's current would be carried at that energy.", "For the coupling and the range of masses, a band is taken as a parabola in each direction, which understates α and the polaron's mass where it flattens further out. Where it doesn't reach the phonons' energy, the parabola is fitted where it comes nearest to that, and is rough. In the coupling, a split-off band counts by its Boltzmann factor at 300 K, or is left out if it's over 0.04 eV away and flat in some direction. A polaron's mass is the conductivity mass times the factor that Feynman's whole solution gives for the ellipsoid that best fits its band.", "The lowest vibration at Γ, at 28 cm⁻¹, is too near zero to tell whether the crystal would distort."]}, "run_times": {"this_property": ["r²SCAN DFPT Γ-point phonons, permittivity and Born charges with their ground state (34 atoms, 16 k-points, further k-points of its own for the field's response): 75 s on 16 vCPUs (AMD EPYC).", "r²SCAN single point with band energies, 2 runs (34 atoms, 16 k-points): 22 s (bands at 56 k-points) and 28 s (bands at 197 k-points) on 16 vCPUs (AMD EPYC).", "r²SCAN single point with band energies (34 atoms, 16 k-points, bands at 1 k-point): 8 s on 4 vCPUs (AMD EPYC).", "Together these used 34 vCPU-minutes."]}}